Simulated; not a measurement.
{"formula": "K4Pa3UO12", "space_group": "Im-3m", "property": "magnetic ground state among collinear orders", "method": {"name": "r²SCAN", "program": "dft", "known_error": "On compounds of Ce, Yb and the actinides in our tests, it told rightly whether a magnet has a net moment or is an antiferromagnet in 29 of 41, and gave moments to 30 of 43 that have no magnetic order. Its competing phases and elements may have used any of our builds. Put on one zero, their energies agreed within 0.13 meV per atom in nine of ten, but about one magnetic run in fifty ended in another state."}, "notes": ["The moments are spins alone, and a site's is that within a sphere whose radius is about 0.4 of its atom's shortest bond.", "The values with spin–orbit coupling rest on a further run, with no atom moved and the spins started along c. All the others leave it out. A small change in an actinide's spin doesn't show that the coupling matters little.", "Few compounds of Pa have been made, so a missing competing phase is likelier than usual.", "A partly filled 5f shell has several states in r²SCAN, and a calculation can end in one that is up to 0.1 eV per atom above the lowest, with another gap and another ranking of the magnetic orders.", "The moments on uranium are the spins alone, without the orbital moment, which opposes the spin and is usually as large or larger. The real moments on uranium, and their order, may be quite different, or they may vanish.", "r²SCAN puts the filled 5f levels of uranium too high and the empty ones too low, so the real gap may be much wider than r²SCAN's, as it was by 1.5 to 2 eV in our tests of three dioxides.", "With spin–orbit coupling a gap in r²SCAN is usually too narrow, so it needn't be nearer the real one than the gap without."], "caution": "Some of these results are doubtful; see the notes after them.", "structure": {"cell": {"a": 8.687}, "sites": [["K", "8c", 0.25, 0.25, 0.25], ["Pa", "6b", 0, 0.5, 0.5], ["U", "2a", 0, 0, 0], ["O", "12d", 0.25, 0, 0.5], ["O", "12e", 0.2486, 0, 0]], "relaxed_in": "r²SCAN", "starting_structure": "a calculated one from the Alexandria database"}, "values": {"magnetic_order": "ferromagnetic", "kind_of_order_is_decided_in_this_method": false, "net_moment_μB_per_formula_unit": 1.0, "magnetisation_T": 0.036, "site_moments_μB": {"U": 0.91}, "with_spin_orbit": {"sizes_of_spin_moments_μB": {"U": 0.84}, "net_spin_moment_μB_per_formula_unit": 0.94}, "without_it_on_the_same_k_points": {"sizes_of_spin_moments_μB": {"U": 0.91}, "net_spin_moment_μB_per_formula_unit": 1.0}, "list_of_orders": [{"order": "spins opposed in half of the U–U pairs at 7.52 Å", "energy_meV_per_magnetic_atom": -0.2}, {"order": "spins opposed in all of the U–U pairs at 7.52 Å", "energy_meV_per_magnetic_atom": 0.0}, {"order": "parallel spins", "energy_meV_per_magnetic_atom": 0}, {"order": "no moments", "energy_meV_per_magnetic_atom": 633}]}, "ground_state": {"method": "r²SCAN", "program": "dft", "energy_above_hull_meV_per_atom": 1}, "notes_on_the_results": {"notes": ["By their coarse meshes of k-points, the list's energies can be several meV off.", "The magnetic order is undecided, since the lowest states are too close to rank with confidence. One of them has opposed spins and no net moment, and the values are for another. The spins lie 7.5 Å or more apart and hardly couple, so they would be paramagnetic at all but the lowest temperatures.", "No state is clearly lower than this one, of those found from four collinear starts. The list's distances and energies, per U, are from rougher runs with fewer k-points, on the structure relaxed from parallel spins. With the full k-points, and relaxed only where that promised a gain, the best other state lies 0.2 meV per U lower. That is so slight that parallel spins are shown by convention. In the list, the state at +633 is a metal."]}}